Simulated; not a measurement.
{"material": "amorphous Hf₄₆Al₄₄La₅Si₅ oxide", "nominal_atomic_percent": {"Al": 15.97, "Hf": 16.7, "La": 1.81, "O": 63.7, "Si": 1.81}, "how_its_cells_were_made": "The learned potential PET-MAD-S 1.6 cooled 6 melts of about 101 atoms (starting temperature 4100 to 4400 K) at 90 to 97 K/ps, with its pressure corrected to DFT's, to 45% of their starting temperature, and then to 300 K in a few ps. VASP, in r²SCAN+rVV10 without spin, then relaxed each glass's atoms and volume at 0 K. Springs kept the hot anions from pairing. So fast a quench leaves more disorder than a real glass has, and the composition may really crystallise or unmix.", "cell": "Number 3 of 6. One cell's values scatter about the glass's.", "atoms_in_the_cell": {"Al": 16, "Hf": 16, "La": 2, "O": 63, "Si": 2}, "structure": {"method": "A learned potential's quench, last relaxed in r²SCAN+rVV10 by our DFT code.", "cubic_cell_side_angstrom": 10.654, "positions_angstrom": {"Al": [[4.94, 9.01, 10.64], [4.92, 4.45, 2.94], [2.4, 0.37, 7.2], [2.57, 0.97, 4.28], [2.08, 9.79, 9.97], [4.12, 2.08, 9.11], [6.92, 7.36, 1.58], [10.45, 0.85, 9.06], [5.55, 0.07, 4.04], [10.49, 1.13, 6.16], [2.4, 6.81, 10.22], [7.75, 4.98, 2.9], [9.39, 9.0, 7.54], [4.17, 7.11, 1.67], [6.76, 5.05, 6.85], [1.75, 7.99, 7.41]], "Hf": [[5.3, 2.41, 6.48], [9.03, 3.67, 8.24], [8.78, 2.51, 0.77], [3.81, 5.32, 7.46], [3.44, 8.34, 5.05], [7.84, 2.59, 4.5], [7.1, 0.52, 9.18], [1.55, 6.51, 3.01], [7.18, 7.39, 8.78], [10.12, 8.11, 0.43], [0.62, 0.71, 1.94], [10.01, 6.2, 5.87], [10.58, 9.12, 4.18], [7.7, 10.38, 2.17], [7.22, 7.79, 5.04], [4.21, 1.44, 1.21]], "La": [[1.35, 4.06, 0.1], [6.07, 4.49, 10.39]], "O": [[2.03, 8.25, 9.13], [9.11, 4.18, 3.76], [5.26, 7.67, 5.22], [9.52, 1.82, 4.98], [1.59, 1.15, 5.89], [5.22, 4.45, 6.14], [5.37, 5.84, 1.91], [5.39, 1.36, 10.13], [4.03, 7.52, 10.54], [2.93, 6.93, 6.66], [9.69, 10.34, 2.71], [0.78, 9.7, 0.5], [2.58, 9.39, 6.7], [6.17, 1.47, 4.89], [9.08, 8.02, 9.24], [9.08, 10.47, 8.63], [10.21, 4.8, 7.17], [0.5, 5.36, 4.46], [2.77, 5.39, 9.21], [8.28, 8.53, 1.34], [6.96, 9.62, 4.03], [0.59, 4.88, 2.15], [10.14, 10.02, 6.14], [4.82, 3.54, 8.46], [7.98, 0.56, 0.42], [6.94, 6.66, 10.61], [6.48, 4.09, 3.72], [9.87, 3.84, 10.04], [7.51, 6.7, 3.12], [7.45, 3.34, 6.54], [7.88, 5.97, 5.82], [2.57, 4.17, 6.36], [2.57, 1.34, 2.38], [3.33, 7.69, 3.12], [10.48, 2.58, 2.24], [2.66, 6.11, 1.28], [0.6, 6.63, 10.56], [1.42, 0.19, 8.7], [0.03, 7.68, 7.17], [3.78, 1.33, 7.57], [7.76, 8.43, 6.99], [1.33, 3.09, 4.16], [7.95, 1.75, 2.63], [4.76, 3.29, 1.62], [9.24, 7.82, 4.78], [5.55, 8.48, 1.58], [6.38, 1.09, 7.51], [1.31, 10.5, 3.71], [0.18, 7.83, 2.42], [10.53, 1.43, 0.06], [1.38, 7.81, 4.73], [3.68, 2.36, 4.82], [2.91, 2.26, 10.35], [6.23, 9.22, 9.46], [3.36, 4.78, 3.79], [5.62, 6.33, 7.86], [3.92, 10.33, 4.56], [7.86, 4.26, 1.3], [10.23, 1.98, 7.73], [3.6, 10.18, 0.09], [7.69, 5.22, 8.45], [5.58, 0.43, 2.31], [7.74, 2.55, 9.57]], "Si": [[2.7, 3.7, 4.85], [0.09, 3.92, 3.39]]}}, "density": {"method": "The volume that VASP's r²SCAN+rVV10 gave after the learned potential's quench.", "known_error": "It was 4% from the measured density (root mean square) in 45 oxide glasses and dense films.", "g_per_cm3": 6.36}, "thermal_conductivity": {"method": "Calculated by the harmonic theory of Allen and Feldman, in r²SCAN+rVV10 without spin, by our plane-wave PAW DFT code. That relaxed the cell's atoms again at its volume, to 0.003 eV/Å, and found its force constants by perturbation theory, at 500 eV and Γ. They were interpolated to 4×4×4 wavevectors, with the long-ranged forces of the Born charges. A mode's diffusivity sums its couplings to the others by the heat flux, and we gave that sum's delta function a Gaussian's standard deviation of 1.3 meV, which is four spacings of the lower half of the modes. The modes have Bose–Einstein statistics, and the structure is frozen at every temperature. Anharmonicity, the long free paths of sound waves, any electrons' heat and a film's interfaces are left out.", "known_error": "It usually reads low, and it failed its check on films. For about 55 bulk oxide glasses at room temperature, it gave a median 0.8 of the measured value, and 0.65 to 1.1 for eight in ten. About a quarter of those were measured as diffusivities, which we multiplied by our own heat capacities. For 19 oxide and nitride films the median was 0.8 too, but that range was 0.5 to 1.6, and it predicted the changes between one laboratory's films no better than assuming none. In–Zn and In–Ga–Zn oxides read 0.45 to 0.75, and no oxide of Hf or Zr could be checked. Other temperatures are nearly unchecked, and the cold values can be much lower still, as Si₃N₄'s was at 100 K.", "at_300_k_w_per_m_k": 0.816, "along_x_y_and_z_at_300_k_w_per_m_k": [0.828, 0.806, 0.814], "by_temperature_w_per_m_k": {"100 K": 0.355, "150 K": 0.518, "200 K": 0.646, "250 K": 0.743, "300 K": 0.816, "400 K": 0.911, "500 K": 0.966, "600 K": 1.0}}, "dielectric_response": {"method": "Perturbation theory in r²SCAN+rVV10 by our DFT code, on a shifted 2×2×2 mesh, with the ions' part from the harmonic modes at Γ. One soft mode can dominate that part in a cell.", "known_error": "These weren't themselves checked against measurements. In 356 oxide cells both constants were a median 2% above those of a method in VASP, whose static constant erred by about 25% against measured oxides. That one was 1.6 to 1.8 times too high for five of nine films with much La or Zr, and only 0.4 to 0.6 of the four highest measured constants, those of Nb₂O₅, SrTa₂O₆, LaLuO₃ and a bismuth borate.", "electronic_dielectric_constant": 3.56, "static_dielectric_constant": 13.6, "mean_born_charges_e": {"Al": 2.85, "Hf": 4.89, "La": 4.13, "O": -2.21, "Si": 3.65}}, "run_times": ["r²SCAN+rVV10 relaxation, perturbation theory with a field and Allen–Feldman sums in our DFT code (99 atoms): 557 s on 16 vCPUs (AMD EPYC)."]}